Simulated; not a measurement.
{"formula": "Cs2S2O6", "space_group": "P6_3mc", "property": "surface energy and band edges", "of": {"face": "(1 0 -1 1)", "terminations": ["Cs, with O at 0.13 Å beneath it as cut", "Cs, with CsO2 at 0.49 Å beneath it as cut"]}, "method": {"name": "r²SCAN on a slab", "program": "dft"}, "notes": ["The cut breaks 19.5 Cs–O (3.16 to 3.80 Å) bonds per nm², for the two new faces together.", "The slab's two sides differ, so its energy and stress are their means, and any pair of numbers is in the order of the terminations.", "The slab is bare and stoichiometric. A learned potential (PET-OMat) chose its cut.", "The remaining notes are on the crystal's structure and ground state.", "The gap in r²SCAN is typically 20 to 30% too narrow, by our tests."], "caution": "Some of these results are doubtful; see the notes after them.", "values": {"mean_surface_energy_J_per_m2": null, "ionisation_energy_eV": null, "electron_affinity_eV": null}, "structure": {"cell": {"a": 6.349, "c": 11.672}, "sites": [["Cs", "2a", 0, 0, 0], ["Cs", "2b", "1/3", "2/3", 0.2395], ["S", "2b", "1/3", "2/3", 0.7207], ["S", "2b", "1/3", "2/3", 0.9053], ["O", "6c", 0.2044, 0.7956, 0.6909], ["O", "6c", 0.4619, 0.5381, 0.9376]], "relaxed_in": "r²SCAN", "starting_structure": "a measured one from the Crystallography Open Database", "slab": {"atoms": 100, "thickness_A": 24.9, "surface_cell": {"a": 6.35, "b": 13.29, "gamma": 76.2}}}, "ground_state": {"method": "r²SCAN", "program": "dft", "energy_above_hull_meV_per_atom": 18, "magnetic_order": "none"}, "notes_on_the_results": {"notes": ["Those differ slightly, which adds to the error of any difference between the runs, and can by itself fail a check.", "As cut, the slab has an electric field inside, from a polar cut or from charge that passes between its sides, and it wasn't relaxed. Another termination of this face needn't have one. Such a field tilts a slab's levels, and makes its energy depend on its thickness. So its figures are unreliable, and none is given as a value."], "on_the_method": {"known_error": "None applies, since it gives no value."}}, "run_times": {"this_property": ["The learned potential PET-OMat, first guess at the structure, which DFT may not use (20 atoms): 15 s on 4 vCPUs (AMD EPYC).", "The learned potential PET-OMat, screening and relaxations of candidate slabs, 5 runs (at most 128 atoms): from 1.8 min (1 face) to 15 min (12 faces) on 16 vCPUs (AMD EPYC), summing to 32 min.", "r²SCAN relaxation in a fixed cell, 6 runs (cell with vacuum): from 37 s (40 atoms, 6 k-points, 7 steps) to 1.8 min (120 atoms, 4 k-points, 6 steps) on 16 vCPUs (AMD EPYC), summing to 5.8 min.", "r²SCAN single point, 22 runs: from 10 s (40 atoms, 24 k-points) to 10 min (200 atoms, 20 k-points, cell with vacuum) on 16 vCPUs (AMD EPYC), summing to 44 min.", "r²SCAN single point, 8 runs: from 8 s (20 atoms, 48 k-points) to 59 s (40 atoms, 20 k-points) on 4 vCPUs, summing to 3.5 min.", "r²SCAN single point (200 atoms, 25 k-points, cell with vacuum): 8.9 min on 32 vCPUs (AMD EPYC).", "r²SCAN single point with band energies, 3 runs (cell with vacuum): from 55 s (60 atoms, 8 k-points, bands at 14 k-points) to 2.8 min (120 atoms, 4 k-points, bands at 12 k-points) on 16 vCPUs (AMD EPYC), summing to 4.8 min.", "r²SCAN single point with band energies, 2 runs (20 atoms, bands at 1 k-point): 10 s (18 k-points) and 10 s (32 k-points) on 4 vCPUs (AMD EPYC).", "HSE06 single point (20 atoms, 18 k-points): 11 s on 16 vCPUs (AMD EPYC).", "HSE06 single point, 3 runs (4 k-points, cell with vacuum): from 40 s (40 atoms) to 4.0 min (80 atoms) on 16 vCPUs (AMD EPYC), summing to 5.5 min.", "r²SCAN single point (40 atoms, 16 k-points, cell with vacuum): 1.7 min on 4 vCPUs (Intel Xeon).", "r²SCAN single point (40 atoms, 81 k-points, cell with vacuum): 53 s on 16 vCPUs (AMD EPYC).", "Together these used 30 vCPU-hours.", "These runs were for 9 cuts of its faces together."]}}